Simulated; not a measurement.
{"material": "amorphous Sr₀.₉La₀.₁O₀.₉N₀.₁ on GaN", "family": "amorphous insulators on GaN and silicon carbide", "design": {"channel": "GaN", "host": "Sr", "guest": "La", "share": 0.1, "nitrogen": 0.1}, "what": "one periodic stack of amorphous Sr₀.₉La₀.₁O₀.₉N₀.₁ and GaN(0001), with two interfaces", "formula": "Ga120La5Sr48H18N127O54", "method": "Quenched from the melt with the learned potential PET-MAD, and partly relaxed in r²SCAN with the channel's inner planes held. The barriers use this stack's line-up, HSE06 edges for the channel, and dielectric-dependent PBE0 edges for the vibrating glass. The channel is two mirrored halves, whose backs are capped with hydrogen and face each other across a gap.", "check_against_measurements": {"summary": "Barriers for holes were compared with 18 photoemission values from three groups, mostly of simple oxides on GaN. A change of insulator within one group's values was 0.63 eV off, against 1.03 eV for predicting no change, but among the metal oxides alone it was hardly better than predicting no change. Barriers for electrons failed the same check (1.6 eV off, no better than no change), and oxynitrides, the interface's own dipole and the other properties are unchecked.", "properties": {"barrier for holes": {"bar": "missed, with an error in a change of 0.63 eV, where 0.5 was allowed and predicting no change gives 1.03", "least_change_taken_as_resolved": "0.65 eV"}}, "failed": {"barrier for electrons": "an error in a change of 1.63 eV, against a bar of 0.50 and 1.60 for predicting no change"}}, "caveats": ["By our own rule, a cell is partly crystallised if its cations' strongest Bragg peak is over half a perfect crystal's. Glassy ones have 0.15 to 0.4 of it, and some lie between.", "The hybrid's gaps of these glasses can miss those of real films by about 2 eV either way. Silica's is 9.9 eV against a measured 8.9 (Afanas'ev and Stesmans, 2000), and MgO's barriers on GaN are 2.3 eV for holes and 0.1 for electrons, against a measured 1.2 and 2.8 (Supardan and colleagues, 2019)."], "caution": "Some of these results are doubtful; see the notes after them.", "quench_ps": 13.8, "partly_crystallised": false, "strongest_bragg_peak_of_the_cations": 0.326, "barriers_ev": {"electrons": null, "holes": null}, "r2scan_gap_at_one_k_point_ev": 0.123, "largest_force_left_ev_angstrom": 0.543, "structure_from_learned_potential": {"lattice_angstrom": [[9.567, 5.524, 0.0], [-9.567, 5.524, 0.0], [0.0, 0.0, 53.144]], "sites_fractional": [["Ga", 0.9934, 0.494, 0.53], ["Ga", 0.1889, 0.8402, 0.5281], ["Ga", 0.0111, 0.0048, 0.5312], ["Ga", 0.1731, 0.3439, 0.5314], ["Ga", 0.3373, 0.6661, 0.5202], ["Ga", 0.3307, 0.1703, 0.518], ["Ga", 0.5138, 0.503, 0.5282], ["Ga", 0.6709, 0.8392, 0.5291], ["Ga", 0.4821, 0.9866, 0.5261], ["Ga", 0.6467, 0.3085, 0.5298], ["Ga", 0.8371, 0.6664, 0.5214], ["Ga", 0.8335, 0.161, 0.5314], ["N", 0.1648, 0.662, 0.5164], ["N", 0.3317, 0.0057, 0.5123], ["N", 0.166, 0.1754, 0.516], ["N", 0.3431, 0.5009, 0.516], ["N", 0.5032, 0.833, 0.5143], ["N", 0.5014, 0.3339, 0.5143], ["N", 0.6728, 0.6734, 0.5154], ["N", 0.8419, 0.0002, 0.5172], ["N", 0.6613, 0.1522, 0.5168], ["N", 0.8226, 0.4889, 0.5177], ["N", 0.0118, 0.833, 0.5179], ["N", 0.0003, 0.3323, 0.5179], ["Ga", 0.1639, 0.6654, 0.4784], ["Ga", 0.3336, 0.9991, 0.4763], ["Ga", 0.1628, 0.1677, 0.4785], ["Ga", 0.3337, 0.497, 0.4785], ["Ga", 0.5029, 0.8351, 0.4776], ["Ga", 0.5033, 0.3359, 0.4776], ["Ga", 0.6657, 0.6682, 0.4783], ["Ga", 0.8345, 0.0009, 0.4802], ["Ga", 0.6674, 0.1651, 0.4797], ["Ga", 0.8319, 0.4962, 0.4791], ["Ga", 0.0033, 0.8362, 0.4791], ["Ga", 0.9995, 0.3321, 0.4804], ["N", 0.0, 0.5, 0.467], ["N", 0.1667, 0.8333, 0.467], ["N", 0.0, 0.0, 0.467], ["N", 0.1667, 0.3333, 0.467], ["N", 0.3333, 0.6667, 0.467], ["N", 0.3333, 0.1667, 0.467], ["N", 0.5, 0.5, 0.467], ["N", 0.6667, 0.8333, 0.467], ["N", 0.5, 0.0, 0.467], ["N", 0.6667, 0.3333, 0.467], ["N", 0.8333, 0.6667, 0.467], ["N", 0.8333, 0.1667, 0.467], ["Ga", 0.0, 0.5, 0.4302], ["Ga", 0.1667, 0.8333, 0.4302], ["Ga", 0.0, 0.0, 0.4302], ["Ga", 0.1667, 0.3333, 0.4302], ["Ga", 0.3333, 0.6667, 0.4302], ["Ga", 0.3333, 0.1667, 0.4302], ["Ga", 0.5, 0.5, 0.4302], ["Ga", 0.6667, 0.8333, 0.4302], ["Ga", 0.5, 0.0, 0.4302], ["Ga", 0.6667, 0.3333, 0.4302], ["Ga", 0.8333, 0.6667, 0.4302], ["Ga", 0.8333, 0.1667, 0.4302], ["N", 0.1667, 0.6667, 0.4182], ["N", 0.3333, 1.0, 0.4182], ["N", 0.1667, 0.1667, 0.4182], ["N", 0.3333, 0.5, 0.4182], ["N", 0.5, 0.8333, 0.4182], ["N", 0.5, 0.3333, 0.4182], ["N", 0.6667, 0.6667, 0.4182], ["N", 0.8333, 1.0, 0.4182], ["N", 0.6667, 0.1667, 0.4182], ["N", 0.8333, 0.5, 0.4182], ["N", 0.0, 0.8333, 0.4182], ["N", 1.0, 0.3333, 0.4182], ["Ga", 0.1667, 0.6667, 0.3813], ["Ga", 0.3333, 1.0, 0.3813], ["Ga", 0.1667, 0.1667, 0.3813], ["Ga", 0.3333, 0.5, 0.3813], ["Ga", 0.5, 0.8333, 0.3813], ["Ga", 0.5, 0.3333, 0.3813], ["Ga", 0.6667, 0.6667, 0.3813], ["Ga", 0.8333, 1.0, 0.3813], ["Ga", 0.6667, 0.1667, 0.3813], ["Ga", 0.8333, 0.5, 0.3813], ["Ga", 0.0, 0.8333, 0.3813], ["Ga", 1.0, 0.3333, 0.3813], ["N", 0.0, 0.5, 0.3693], ["N", 0.1667, 0.8333, 0.3693], ["N", 0.0, 0.0, 0.3693], ["N", 0.1667, 0.3333, 0.3693], ["N", 0.3333, 0.6667, 0.3693], ["N", 0.3333, 0.1667, 0.3693], ["N", 0.5, 0.5, 0.3693], ["N", 0.6667, 0.8333, 0.3693], ["N", 0.5, 0.0, 0.3693], ["N", 0.6667, 0.3333, 0.3693], ["N", 0.8333, 0.6667, 0.3693], ["N", 0.8333, 0.1667, 0.3693], ["Ga", 0.0, 0.5, 0.3325], ["Ga", 0.1667, 0.8333, 0.3325], ["Ga", 0.0, 0.0, 0.3325], ["Ga", 0.1667, 0.3333, 0.3325], ["Ga", 0.3333, 0.6667, 0.3325], ["Ga", 0.3333, 0.1667, 0.3325], ["Ga", 0.5, 0.5, 0.3325], ["Ga", 0.6667, 0.8333, 0.3325], ["Ga", 0.5, 0.0, 0.3325], ["Ga", 0.6667, 0.3333, 0.3325], ["Ga", 0.8333, 0.6667, 0.3325], ["Ga", 0.8333, 0.1667, 0.3325], ["N", 0.1667, 0.6667, 0.3204], ["N", 0.3333, 1.0, 0.3204], ["N", 0.1667, 0.1667, 0.3204], ["N", 0.3333, 0.5, 0.3204], ["N", 0.5, 0.8333, 0.3204], ["N", 0.5, 0.3333, 0.3204], ["N", 0.6667, 0.6667, 0.3204], ["N", 0.8333, 1.0, 0.3204], ["N", 0.6667, 0.1667, 0.3204], ["N", 0.8333, 0.5, 0.3204], ["N", 0.0, 0.8333, 0.3204], ["N", 1.0, 0.3333, 0.3204], ["H", 0.3333, 1.0, 0.3012], ["H", 0.1667, 0.1667, 0.3012], ["H", 0.3333, 0.5, 0.3012], ["H", 0.5, 0.8333, 0.3012], ["H", 0.6667, 0.6667, 0.3012], ["H", 0.6667, 0.1667, 0.3012], ["H", 0.8333, 0.5, 0.3012], ["H", 0.0, 0.8333, 0.3012], ["H", 1.0, 0.3333, 0.3012], ["Ga", 0.0052, 0.4986, 0.9993], ["Ga", 0.1811, 0.8333, 0.0017], ["Ga", 0.0025, 0.0048, 0.9921], ["Ga", 0.1713, 0.3353, 0.0083], ["Ga", 0.3331, 0.6876, 0.0022], ["Ga", 0.3273, 0.1615, 0.0006], ["Ga", 0.5006, 0.5103, 0.9958], ["Ga", 0.6689, 0.8393, 0.9977], ["Ga", 0.4744, 0.9766, 0.0015], ["Ga", 0.6651, 0.327, 0.9984], ["Ga", 0.8452, 0.6696, 0.9967], ["Ga", 0.8273, 0.1563, 0.0077], ["N", 0.1585, 0.6587, 0.0145], ["N", 0.3327, 0.006, 0.0152], ["N", 0.1657, 0.1664, 0.0126], ["N", 0.3346, 0.511, 0.0104], ["N", 0.5075, 0.8327, 0.0142], ["N", 0.4996, 0.3376, 0.009], ["N", 0.6725, 0.6697, 0.0087], ["N", 0.8355, 0.9946, 0.0125], ["N", 0.6561, 0.1548, 0.0105], ["N", 0.8339, 0.4946, 0.0099], ["N", 0.0089, 0.8366, 0.0097], ["N", 0.9968, 0.3283, 0.012], ["Ga", 0.1653, 0.666, 0.0503], ["Ga", 0.3329, 0.0006, 0.0506], ["Ga", 0.1654, 0.1623, 0.0495], ["Ga", 0.3373, 0.5044, 0.0494], ["Ga", 0.5027, 0.834, 0.05], ["Ga", 0.4996, 0.3343, 0.0476], ["Ga", 0.6684, 0.6676, 0.0471], ["Ga", 0.8341, 0.9958, 0.0492], ["Ga", 0.6627, 0.1653, 0.0494], ["Ga", 0.8335, 0.5007, 0.0478], ["Ga", 0.0011, 0.8343, 0.0472], ["Ga", 0.9994, 0.3347, 0.0507], ["N", 0.0, 0.5, 0.0609], ["N", 0.1667, 0.8333, 0.0609], ["N", 0.0, 0.0, 0.0609], ["N", 0.1667, 0.3333, 0.0609], ["N", 0.3333, 0.6667, 0.0609], ["N", 0.3333, 0.1667, 0.0609], ["N", 0.5, 0.5, 0.0609], ["N", 0.6667, 0.8333, 0.0609], ["N", 0.5, 0.0, 0.0609], ["N", 0.6667, 0.3333, 0.0609], ["N", 0.8333, 0.6667, 0.0609], ["N", 0.8333, 0.1667, 0.0609], ["Ga", 0.0, 0.5, 0.0977], ["Ga", 0.1667, 0.8333, 0.0977], ["Ga", 0.0, 0.0, 0.0977], ["Ga", 0.1667, 0.3333, 0.0977], ["Ga", 0.3333, 0.6667, 0.0977], ["Ga", 0.3333, 0.1667, 0.0977], ["Ga", 0.5, 0.5, 0.0977], ["Ga", 0.6667, 0.8333, 0.0977], ["Ga", 0.5, 0.0, 0.0977], ["Ga", 0.6667, 0.3333, 0.0977], ["Ga", 0.8333, 0.6667, 0.0977], ["Ga", 0.8333, 0.1667, 0.0977], ["N", 0.1667, 0.6667, 0.1098], ["N", 0.3333, 1.0, 0.1098], ["N", 0.1667, 0.1667, 0.1098], ["N", 0.3333, 0.5, 0.1098], ["N", 0.5, 0.8333, 0.1098], ["N", 0.5, 0.3333, 0.1098], ["N", 0.6667, 0.6667, 0.1098], ["N", 0.8333, 1.0, 0.1098], ["N", 0.6667, 0.1667, 0.1098], ["N", 0.8333, 0.5, 0.1098], ["N", 0.0, 0.8333, 0.1098], ["N", 1.0, 0.3333, 0.1098], ["Ga", 0.1667, 0.6667, 0.1466], ["Ga", 0.3333, 1.0, 0.1466], ["Ga", 0.1667, 0.1667, 0.1466], ["Ga", 0.3333, 0.5, 0.1466], ["Ga", 0.5, 0.8333, 0.1466], ["Ga", 0.5, 0.3333, 0.1466], ["Ga", 0.6667, 0.6667, 0.1466], ["Ga", 0.8333, 1.0, 0.1466], ["Ga", 0.6667, 0.1667, 0.1466], ["Ga", 0.8333, 0.5, 0.1466], ["Ga", 0.0, 0.8333, 0.1466], ["Ga", 1.0, 0.3333, 0.1466], ["N", 0.0, 0.5, 0.1587], ["N", 0.1667, 0.8333, 0.1587], ["N", 0.0, 0.0, 0.1587], ["N", 0.1667, 0.3333, 0.1587], ["N", 0.3333, 0.6667, 0.1587], ["N", 0.3333, 0.1667, 0.1587], ["N", 0.5, 0.5, 0.1587], ["N", 0.6667, 0.8333, 0.1587], ["N", 0.5, 0.0, 0.1587], ["N", 0.6667, 0.3333, 0.1587], ["N", 0.8333, 0.6667, 0.1587], ["N", 0.8333, 0.1667, 0.1587], ["Ga", 0.0, 0.5, 0.1955], ["Ga", 0.1667, 0.8333, 0.1955], ["Ga", 0.0, 0.0, 0.1955], ["Ga", 0.1667, 0.3333, 0.1955], ["Ga", 0.3333, 0.6667, 0.1955], ["Ga", 0.3333, 0.1667, 0.1955], ["Ga", 0.5, 0.5, 0.1955], ["Ga", 0.6667, 0.8333, 0.1955], ["Ga", 0.5, 0.0, 0.1955], ["Ga", 0.6667, 0.3333, 0.1955], ["Ga", 0.8333, 0.6667, 0.1955], ["Ga", 0.8333, 0.1667, 0.1955], ["N", 0.1667, 0.6667, 0.2075], ["N", 0.3333, 1.0, 0.2075], ["N", 0.1667, 0.1667, 0.2075], ["N", 0.3333, 0.5, 0.2075], ["N", 0.5, 0.8333, 0.2075], ["N", 0.5, 0.3333, 0.2075], ["N", 0.6667, 0.6667, 0.2075], ["N", 0.8333, 1.0, 0.2075], ["N", 0.6667, 0.1667, 0.2075], ["N", 0.8333, 0.5, 0.2075], ["N", 0.0, 0.8333, 0.2075], ["N", 1.0, 0.3333, 0.2075], ["H", 0.3333, 1.0, 0.2267], ["H", 0.1667, 0.1667, 0.2267], ["H", 0.3333, 0.5, 0.2267], ["H", 0.5, 0.8333, 0.2267], ["H", 0.6667, 0.6667, 0.2267], ["H", 0.6667, 0.1667, 0.2267], ["H", 0.8333, 0.5, 0.2267], ["H", 0.0, 0.8333, 0.2267], ["H", 1.0, 0.3333, 0.2267], ["O", 0.1076, 0.5628, 0.6194], ["Sr", 0.4344, 0.9864, 0.756], ["Sr", 0.6497, 0.5353, 0.643], ["Sr", 0.5093, 0.879, 0.8715], ["Sr", 0.8543, 0.8425, 0.8747], ["O", 0.7059, 0.6595, 0.9019], ["O", 0.2192, 0.3988, 0.7398], ["Sr", 0.461, 0.5651, 0.7603], ["Sr", 0.0703, 0.1145, 0.7358], ["O", 0.0261, 0.0876, 0.7935], ["Sr", 0.8595, 0.4672, 0.9415], ["O", 0.2057, 0.9764, 0.6619], ["O", 0.8067, 0.6604, 0.8406], ["O", 0.3424, 0.8815, 0.5529], ["Sr", 0.9091, 0.1302, 0.8303], ["O", 0.2101, 0.009, 0.8513], ["O", 0.7976, 0.9374, 0.6788], ["O", 0.2067, 0.4173, 0.9164], ["O", 0.2638, 0.7335, 0.853], ["La", 0.3012, 0.1975, 0.6403], ["Sr", 0.3022, 0.8682, 0.6365], ["O", 0.9879, 0.5119, 0.5642], ["N", 0.3689, 0.9445, 0.9037], ["O", 0.506, 0.3318, 0.8412], ["Sr", 0.6362, 0.1978, 0.6442], ["O", 0.5655, 0.8562, 0.7349], ["Sr", 0.7008, 0.4842, 0.8741], ["Sr", 0.6949, 0.4332, 0.7052], ["O", 0.4134, 0.1017, 0.6169], ["Sr", 0.0084, 0.3252, 0.5917], ["O", 0.2392, 0.5331, 0.681], ["Sr", 0.7698, 0.3048, 0.757], ["O", 0.4251, 0.4153, 0.6178], ["N", 0.324, 0.8196, 0.9132], ["Sr", 0.8991, 0.8164, 0.8038], ["O", 0.1095, 0.2435, 0.6285], ["Sr", 0.1595, 0.5067, 0.8763], ["O", 0.0411, 0.9411, 0.9083], ["O", 0.5889, 0.2476, 0.5624], ["Sr", 0.8291, 0.2179, 0.8828], ["O", 0.826, 0.1527, 0.5659], ["O", 0.058, 0.269, 0.8634], ["O", 0.6, 0.1314, 0.8621], ["Sr", 0.6192, 0.0551, 0.9473], ["O", 0.8542, 0.2844, 0.6759], ["La", 0.6236, 0.8582, 0.6424], ["O", 0.6661, 0.7279, 0.7882], ["Sr", 0.6022, 0.2016, 0.8197], ["N", 0.2535, 0.8822, 0.7233], ["Sr", 0.0375, 0.4028, 0.713], ["Sr", 0.8187, 0.8203, 0.9405], ["Sr", 0.9404, 0.5353, 0.8262], ["O", 0.8883, 0.1795, 0.7383], ["O", 0.7587, 0.4193, 0.6248], ["O", 0.3398, 0.4212, 0.7968], ["Sr", 0.1062, 0.339, 0.7805], ["Sr", 0.1831, 0.9191, 0.9441], ["O", 0.906, 0.4954, 0.7316], ["La", 0.4149, 0.1433, 0.8758], ["Sr", 0.995, 0.869, 0.6858], ["O", 0.044, 0.7209, 0.7951], ["Sr", 0.2798, 0.6422, 0.9452], ["O", 0.7568, 0.9746, 0.8627], ["O", 0.0572, 0.0218, 0.564], ["N", 0.7856, 0.1727, 0.794], ["O", 0.6473, 0.8432, 0.5627], ["O", 0.56, 0.4911, 0.5607], ["Sr", 0.2787, 0.1928, 0.814], ["Sr", 0.7611, 0.4656, 0.5816], ["Sr", 0.1289, 0.7985, 0.8813], ["Sr", 0.4746, 0.3064, 0.9479], ["O", 0.6657, 0.2945, 0.9637], ["O", 0.1294, 0.1652, 0.6906], ["O", 0.2983, 0.1218, 0.9666], ["Sr", 0.2499, 0.8652, 0.8189], ["Sr", 0.1617, 0.1962, 0.8938], ["Sr", 0.4714, 0.5428, 0.9159], ["O", 0.0502, 0.4888, 0.9651], ["La", 0.3703, 0.0679, 0.6961], ["O", 0.875, 0.6696, 0.962], ["La", 0.9584, 0.1588, 0.6609], ["N", 0.3288, 0.8347, 0.976], ["O", 0.7149, 0.7509, 0.6181], ["Sr", 0.858, 0.9611, 0.5888], ["N", 0.4331, 0.7697, 0.615], ["Sr", 0.5472, 0.5593, 0.8225], ["O", 0.4371, 0.3205, 0.9022], ["O", 0.8335, 0.2178, 0.9268], ["Sr", 0.3368, 0.3963, 0.7002], ["Sr", 0.3706, 0.273, 0.5787], ["O", 0.7591, 0.074, 0.6249], ["O", 0.2144, 0.3879, 0.5649], ["Sr", 0.7596, 0.9682, 0.7692], ["Sr", 0.0368, 0.276, 0.9487], ["O", 0.6654, 0.8807, 0.9637], ["Sr", 0.2751, 0.5145, 0.6363], ["N", 0.8558, 0.306, 0.8033], ["O", 0.4833, 0.9569, 0.674], ["Sr", 0.5238, 0.6397, 0.5886], ["O", 0.4846, 0.3003, 0.6711], ["O", 0.5538, 0.5248, 0.7219], ["O", 0.572, 0.1759, 0.7258], ["O", 0.4732, 0.5129, 0.961], ["Sr", 0.3602, 0.7515, 0.7047], ["Sr", 0.9513, 0.5171, 0.6532], ["Sr", 0.7011, 0.0707, 0.7061], ["Sr", 0.7068, 0.7624, 0.7143], ["O", 0.9317, 0.4961, 0.8754], ["O", 0.8309, 0.6268, 0.6761], ["Sr", 0.5774, 0.0311, 0.5838], ["Sr", 0.0293, 0.7298, 0.7477], ["O", 0.3964, 0.0716, 0.7954], ["Sr", 0.218, 0.6728, 0.5814], ["O", 0.9254, 0.8693, 0.7337]]}, "structure_after_r2scan": {"lattice_angstrom": [[9.567, 5.524, 0.0], [-9.567, 5.524, 0.0], [0.0, 0.0, 53.144]], "sites_fractional": [["Ga", 0.9913, 0.4941, 0.5303], ["Ga", 0.1877, 0.8433, 0.5269], ["Ga", 0.0178, 0.0043, 0.5307], ["Ga", 0.1741, 0.3424, 0.5309], ["Ga", 0.3359, 0.6662, 0.5215], ["Ga", 0.3339, 0.1716, 0.5183], ["Ga", 0.5159, 0.5046, 0.5297], ["Ga", 0.6674, 0.8333, 0.5288], ["Ga", 0.4828, 0.9867, 0.5259], ["Ga", 0.6553, 0.3138, 0.5298], ["Ga", 0.8432, 0.6766, 0.5343], ["Ga", 0.8346, 0.1583, 0.5308], ["N", 0.1646, 0.6627, 0.5165], ["N", 0.3358, 0.0081, 0.5118], ["N", 0.1691, 0.1764, 0.5153], ["N", 0.3425, 0.5022, 0.5164], ["N", 0.5009, 0.8323, 0.5141], ["N", 0.5045, 0.3358, 0.5149], ["N", 0.6732, 0.6713, 0.5163], ["N", 0.8422, 0.9974, 0.5173], ["N", 0.6625, 0.1515, 0.517], ["N", 0.8242, 0.4898, 0.5179], ["N", 0.0151, 0.8376, 0.5169], ["N", 0.001, 0.3315, 0.5179], ["Ga", 0.1632, 0.6652, 0.4789], ["Ga", 0.3332, 0.9991, 0.4763], ["Ga", 0.1627, 0.167, 0.4786], ["Ga", 0.3347, 0.4975, 0.4792], ["Ga", 0.5029, 0.8346, 0.4779], ["Ga", 0.5043, 0.337, 0.4783], ["Ga", 0.6689, 0.6681, 0.4802], ["Ga", 0.8349, 0.9999, 0.4805], ["Ga", 0.6677, 0.1658, 0.48], ["Ga", 0.8315, 0.4998, 0.4812], ["Ga", 0.0002, 0.833, 0.4804], ["Ga", 0.9995, 0.3331, 0.4807], ["N", 0.0, 0.5, 0.467], ["N", 0.1667, 0.8333, 0.467], ["N", 0.0, 0.0, 0.467], ["N", 0.1667, 0.3333, 0.467], ["N", 0.3333, 0.6667, 0.467], ["N", 0.3333, 0.1667, 0.467], ["N", 0.5, 0.5, 0.467], ["N", 0.6667, 0.8333, 0.467], ["N", 0.5, 0.0, 0.467], ["N", 0.6667, 0.3333, 0.467], ["N", 0.8333, 0.6667, 0.467], ["N", 0.8333, 0.1667, 0.467], ["Ga", 0.0, 0.5, 0.4302], ["Ga", 0.1667, 0.8333, 0.4302], ["Ga", 0.0, 0.0, 0.4302], ["Ga", 0.1667, 0.3333, 0.4302], ["Ga", 0.3333, 0.6667, 0.4302], ["Ga", 0.3333, 0.1667, 0.4302], ["Ga", 0.5, 0.5, 0.4302], ["Ga", 0.6667, 0.8333, 0.4302], ["Ga", 0.5, 0.0, 0.4302], ["Ga", 0.6667, 0.3333, 0.4302], ["Ga", 0.8333, 0.6667, 0.4302], ["Ga", 0.8333, 0.1667, 0.4302], ["N", 0.1667, 0.6667, 0.4182], ["N", 0.3333, 1.0, 0.4182], ["N", 0.1667, 0.1667, 0.4182], ["N", 0.3333, 0.5, 0.4182], ["N", 0.5, 0.8333, 0.4182], ["N", 0.5, 0.3333, 0.4182], ["N", 0.6667, 0.6667, 0.4182], ["N", 0.8333, 1.0, 0.4182], ["N", 0.6667, 0.1667, 0.4182], ["N", 0.8333, 0.5, 0.4182], ["N", 0.0, 0.8333, 0.4182], ["N", 1.0, 0.3333, 0.4182], ["Ga", 0.1667, 0.6667, 0.3813], ["Ga", 0.3333, 1.0, 0.3813], ["Ga", 0.1667, 0.1667, 0.3813], ["Ga", 0.3333, 0.5, 0.3813], ["Ga", 0.5, 0.8333, 0.3813], ["Ga", 0.5, 0.3333, 0.3813], ["Ga", 0.6667, 0.6667, 0.3813], ["Ga", 0.8333, 1.0, 0.3813], ["Ga", 0.6667, 0.1667, 0.3813], ["Ga", 0.8333, 0.5, 0.3813], ["Ga", 0.0, 0.8333, 0.3813], ["Ga", 1.0, 0.3333, 0.3813], ["N", 0.0, 0.5, 0.3693], ["N", 0.1667, 0.8333, 0.3693], ["N", 0.0, 0.0, 0.3693], ["N", 0.1667, 0.3333, 0.3693], ["N", 0.3333, 0.6667, 0.3693], ["N", 0.3333, 0.1667, 0.3693], ["N", 0.5, 0.5, 0.3693], ["N", 0.6667, 0.8333, 0.3693], ["N", 0.5, 0.0, 0.3693], ["N", 0.6667, 0.3333, 0.3693], ["N", 0.8333, 0.6667, 0.3693], ["N", 0.8333, 0.1667, 0.3693], ["Ga", 0.0, 0.5, 0.3325], ["Ga", 0.1667, 0.8333, 0.3325], ["Ga", 0.0, 0.0, 0.3325], ["Ga", 0.1667, 0.3333, 0.3325], ["Ga", 0.3333, 0.6667, 0.3325], ["Ga", 0.3333, 0.1667, 0.3325], ["Ga", 0.5, 0.5, 0.3325], ["Ga", 0.6667, 0.8333, 0.3325], ["Ga", 0.5, 0.0, 0.3325], ["Ga", 0.6667, 0.3333, 0.3325], ["Ga", 0.8333, 0.6667, 0.3325], ["Ga", 0.8333, 0.1667, 0.3325], ["N", 0.1667, 0.6667, 0.3204], ["N", 0.3333, 1.0, 0.3204], ["N", 0.1667, 0.1667, 0.3204], ["N", 0.3333, 0.5, 0.3204], ["N", 0.5, 0.8333, 0.3204], ["N", 0.5, 0.3333, 0.3204], ["N", 0.6667, 0.6667, 0.3204], ["N", 0.8333, 1.0, 0.3204], ["N", 0.6667, 0.1667, 0.3204], ["N", 0.8333, 0.5, 0.3204], ["N", 0.0, 0.8333, 0.3204], ["N", 1.0, 0.3333, 0.3204], ["H", 0.3333, 1.0, 0.3012], ["H", 0.1667, 0.1667, 0.3012], ["H", 0.3333, 0.5, 0.3012], ["H", 0.5, 0.8333, 0.3012], ["H", 0.6667, 0.6667, 0.3012], ["H", 0.6667, 0.1667, 0.3012], ["H", 0.8333, 0.5, 0.3012], ["H", 0.0, 0.8333, 0.3012], ["H", 1.0, 0.3333, 0.3012], ["Ga", 0.9996, 0.4973, 0.9986], ["Ga", 0.1824, 0.8331, 0.001], ["Ga", 0.0014, 0.005, 0.9929], ["Ga", 0.17, 0.336, 0.0071], ["Ga", 0.3328, 0.6874, 0.0011], ["Ga", 0.3272, 0.1613, 0.0006], ["Ga", 0.5, 0.5084, 0.9961], ["Ga", 0.6657, 0.839, 0.9977], ["Ga", 0.4756, 0.9771, 0.0015], ["Ga", 0.6619, 0.3272, 0.9978], ["Ga", 0.8444, 0.6692, 0.996], ["Ga", 0.8247, 0.1566, 0.0071], ["N", 0.1565, 0.6565, 0.014], ["N", 0.3321, 0.0051, 0.0152], ["N", 0.1654, 0.1679, 0.0127], ["N", 0.3341, 0.511, 0.0106], ["N", 0.5056, 0.8318, 0.0145], ["N", 0.4977, 0.337, 0.0098], ["N", 0.6724, 0.6704, 0.0088], ["N", 0.834, 0.9957, 0.0125], ["N", 0.6551, 0.1561, 0.011], ["N", 0.8308, 0.4946, 0.0101], ["N", 0.0092, 0.8358, 0.0097], ["N", 0.995, 0.3281, 0.012], ["Ga", 0.1651, 0.6658, 0.0497], ["Ga", 0.3328, 0.0005, 0.0504], ["Ga", 0.1656, 0.1631, 0.0492], ["Ga", 0.337, 0.5044, 0.0488], ["Ga", 0.502, 0.8335, 0.0499], ["Ga", 0.4996, 0.3344, 0.0474], ["Ga", 0.6684, 0.6676, 0.0468], ["Ga", 0.8338, 0.9961, 0.049], ["Ga", 0.6623, 0.1654, 0.049], ["Ga", 0.8331, 0.5007, 0.0474], ["Ga", 0.0014, 0.834, 0.0469], ["Ga", 0.9994, 0.3347, 0.0501], ["N", 0.0, 0.5, 0.0609], ["N", 0.1667, 0.8333, 0.0609], ["N", 0.0, 0.0, 0.0609], ["N", 0.1667, 0.3333, 0.0609], ["N", 0.3333, 0.6667, 0.0609], ["N", 0.3333, 0.1667, 0.0609], ["N", 0.5, 0.5, 0.0609], ["N", 0.6667, 0.8333, 0.0609], ["N", 0.5, 0.0, 0.0609], ["N", 0.6667, 0.3333, 0.0609], ["N", 0.8333, 0.6667, 0.0609], ["N", 0.8333, 0.1667, 0.0609], ["Ga", 0.0, 0.5, 0.0977], ["Ga", 0.1667, 0.8333, 0.0977], ["Ga", 0.0, 0.0, 0.0977], ["Ga", 0.1667, 0.3333, 0.0977], ["Ga", 0.3333, 0.6667, 0.0977], ["Ga", 0.3333, 0.1667, 0.0977], ["Ga", 0.5, 0.5, 0.0977], ["Ga", 0.6667, 0.8333, 0.0977], ["Ga", 0.5, 0.0, 0.0977], ["Ga", 0.6667, 0.3333, 0.0977], ["Ga", 0.8333, 0.6667, 0.0977], ["Ga", 0.8333, 0.1667, 0.0977], ["N", 0.1667, 0.6667, 0.1098], ["N", 0.3333, 1.0, 0.1098], ["N", 0.1667, 0.1667, 0.1098], ["N", 0.3333, 0.5, 0.1098], ["N", 0.5, 0.8333, 0.1098], ["N", 0.5, 0.3333, 0.1098], ["N", 0.6667, 0.6667, 0.1098], ["N", 0.8333, 1.0, 0.1098], ["N", 0.6667, 0.1667, 0.1098], ["N", 0.8333, 0.5, 0.1098], ["N", 0.0, 0.8333, 0.1098], ["N", 1.0, 0.3333, 0.1098], ["Ga", 0.1667, 0.6667, 0.1466], ["Ga", 0.3333, 1.0, 0.1466], ["Ga", 0.1667, 0.1667, 0.1466], ["Ga", 0.3333, 0.5, 0.1466], ["Ga", 0.5, 0.8333, 0.1466], ["Ga", 0.5, 0.3333, 0.1466], ["Ga", 0.6667, 0.6667, 0.1466], ["Ga", 0.8333, 1.0, 0.1466], ["Ga", 0.6667, 0.1667, 0.1466], ["Ga", 0.8333, 0.5, 0.1466], ["Ga", 0.0, 0.8333, 0.1466], ["Ga", 1.0, 0.3333, 0.1466], ["N", 0.0, 0.5, 0.1587], ["N", 0.1667, 0.8333, 0.1587], ["N", 0.0, 0.0, 0.1587], ["N", 0.1667, 0.3333, 0.1587], ["N", 0.3333, 0.6667, 0.1587], ["N", 0.3333, 0.1667, 0.1587], ["N", 0.5, 0.5, 0.1587], ["N", 0.6667, 0.8333, 0.1587], ["N", 0.5, 0.0, 0.1587], ["N", 0.6667, 0.3333, 0.1587], ["N", 0.8333, 0.6667, 0.1587], ["N", 0.8333, 0.1667, 0.1587], ["Ga", 0.0, 0.5, 0.1955], ["Ga", 0.1667, 0.8333, 0.1955], ["Ga", 0.0, 0.0, 0.1955], ["Ga", 0.1667, 0.3333, 0.1955], ["Ga", 0.3333, 0.6667, 0.1955], ["Ga", 0.3333, 0.1667, 0.1955], ["Ga", 0.5, 0.5, 0.1955], ["Ga", 0.6667, 0.8333, 0.1955], ["Ga", 0.5, 0.0, 0.1955], ["Ga", 0.6667, 0.3333, 0.1955], ["Ga", 0.8333, 0.6667, 0.1955], ["Ga", 0.8333, 0.1667, 0.1955], ["N", 0.1667, 0.6667, 0.2075], ["N", 0.3333, 1.0, 0.2075], ["N", 0.1667, 0.1667, 0.2075], ["N", 0.3333, 0.5, 0.2075], ["N", 0.5, 0.8333, 0.2075], ["N", 0.5, 0.3333, 0.2075], ["N", 0.6667, 0.6667, 0.2075], ["N", 0.8333, 1.0, 0.2075], ["N", 0.6667, 0.1667, 0.2075], ["N", 0.8333, 0.5, 0.2075], ["N", 0.0, 0.8333, 0.2075], ["N", 1.0, 0.3333, 0.2075], ["H", 0.3333, 1.0, 0.2267], ["H", 0.1667, 0.1667, 0.2267], ["H", 0.3333, 0.5, 0.2267], ["H", 0.5, 0.8333, 0.2267], ["H", 0.6667, 0.6667, 0.2267], ["H", 0.6667, 0.1667, 0.2267], ["H", 0.8333, 0.5, 0.2267], ["H", 0.0, 0.8333, 0.2267], ["H", 1.0, 0.3333, 0.2267], ["O", 0.0874, 0.6122, 0.6226], ["Sr", 0.4125, 0.0107, 0.7562], ["Sr", 0.6247, 0.5622, 0.6437], ["Sr", 0.4669, 0.8838, 0.8695], ["Sr", 0.8278, 0.8543, 0.8743], ["O", 0.6821, 0.6731, 0.9025], ["O", 0.1892, 0.405, 0.7407], ["Sr", 0.4235, 0.5779, 0.7606], ["Sr", 0.0427, 0.1361, 0.7329], ["O", 0.9927, 0.0901, 0.7981], ["Sr", 0.8437, 0.4592, 0.9377], ["O", 0.1787, 0.9975, 0.6621], ["O", 0.7997, 0.6771, 0.8421], ["O", 0.3419, 0.8865, 0.5527], ["Sr", 0.861, 0.132, 0.8306], ["O", 0.1781, 0.0275, 0.8544], ["O", 0.768, 0.9625, 0.6791], ["O", 0.1838, 0.4187, 0.9167], ["O", 0.1898, 0.7163, 0.8514], ["La", 0.2726, 0.2316, 0.6414], ["Sr", 0.2808, 0.898, 0.636], ["O", 0.9892, 0.5034, 0.5648], ["N", 0.3465, 0.9636, 0.9032], ["O", 0.4803, 0.3485, 0.842], ["Sr", 0.6033, 0.2197, 0.6429], ["O", 0.5416, 0.8775, 0.7351], ["Sr", 0.6782, 0.4974, 0.8747], ["Sr", 0.665, 0.4487, 0.7059], ["O", 0.3798, 0.1353, 0.6176], ["Sr", 0.0097, 0.3231, 0.5881], ["O", 0.2224, 0.561, 0.6828], ["Sr", 0.7509, 0.3265, 0.7574], ["O", 0.3988, 0.4512, 0.623], ["N", 0.3109, 0.8395, 0.9147], ["Sr", 0.8664, 0.8255, 0.8021], ["O", 0.0853, 0.2754, 0.6296], ["Sr", 0.1112, 0.5014, 0.8782], ["O", 0.0096, 0.9535, 0.9101], ["O", 0.5971, 0.2515, 0.5625], ["Sr", 0.7844, 0.2079, 0.8838], ["O", 0.8287, 0.1398, 0.5652], ["O", 0.0105, 0.2625, 0.8658], ["O", 0.5666, 0.1301, 0.8583], ["Sr", 0.5728, 0.0243, 0.9435], ["O", 0.8268, 0.3137, 0.6773], ["La", 0.6008, 0.8767, 0.6407], ["O", 0.6281, 0.7385, 0.79], ["Sr", 0.5797, 0.227, 0.8177], ["N", 0.2318, 0.9072, 0.7243], ["Sr", 0.015, 0.4246, 0.7129], ["Sr", 0.7991, 0.8133, 0.9398], ["Sr", 0.9347, 0.5607, 0.8249], ["O", 0.8641, 0.2002, 0.7391], ["O", 0.7329, 0.4464, 0.6268], ["O", 0.3038, 0.4328, 0.7986], ["Sr", 0.0591, 0.3334, 0.7809], ["Sr", 0.1631, 0.9267, 0.9425], ["O", 0.8849, 0.5178, 0.7317], ["La", 0.3979, 0.1601, 0.8749], ["Sr", 0.9648, 0.9021, 0.6834], ["O", 0.0213, 0.7408, 0.794], ["Sr", 0.2441, 0.6473, 0.9426], ["O", 0.7092, 0.9675, 0.8646], ["O", 0.0764, 0.0304, 0.5635], ["N", 0.7673, 0.1938, 0.7939], ["O", 0.6323, 0.841, 0.5621], ["O", 0.5356, 0.4817, 0.5631], ["Sr", 0.2438, 0.2047, 0.8145], ["Sr", 0.7547, 0.4758, 0.5821], ["Sr", 0.1051, 0.815, 0.8825], ["Sr", 0.4665, 0.3027, 0.9459], ["O", 0.6552, 0.2939, 0.9639], ["O", 0.0976, 0.1906, 0.689], ["O", 0.2982, 0.1178, 0.9672], ["Sr", 0.2157, 0.8842, 0.8191], ["Sr", 0.1348, 0.1926, 0.8908], ["Sr", 0.4479, 0.5464, 0.9171], ["O", 0.0305, 0.4792, 0.9648], ["La", 0.3422, 0.0899, 0.6957], ["O", 0.8753, 0.6722, 0.9616], ["La", 0.92, 0.1854, 0.6593], ["N", 0.3311, 0.8348, 0.9767], ["O", 0.6966, 0.7706, 0.6178], ["Sr", 0.8506, 0.9348, 0.5844], ["N", 0.4135, 0.7933, 0.614], ["Sr", 0.5131, 0.5684, 0.8224], ["O", 0.4392, 0.3417, 0.9022], ["O", 0.8005, 0.1992, 0.9276], ["Sr", 0.313, 0.4177, 0.7002], ["Sr", 0.3528, 0.2525, 0.5783], ["O", 0.7283, 0.0992, 0.6259], ["O", 0.2118, 0.3706, 0.5645], ["Sr", 0.7326, 0.9831, 0.768], ["Sr", 0.0099, 0.2638, 0.9469], ["O", 0.6574, 0.8835, 0.9646], ["Sr", 0.2453, 0.5463, 0.6372], ["N", 0.8331, 0.3259, 0.8054], ["O", 0.4568, 0.9848, 0.6743], ["Sr", 0.4895, 0.6372, 0.588], ["O", 0.4573, 0.323, 0.6735], ["O", 0.5243, 0.5423, 0.7237], ["O", 0.5513, 0.1993, 0.7274], ["O", 0.4735, 0.5086, 0.9618], ["Sr", 0.3409, 0.7813, 0.7047], ["Sr", 0.9215, 0.5485, 0.655], ["Sr", 0.6745, 0.0936, 0.7061], ["Sr", 0.6819, 0.7769, 0.7134], ["O", 0.8852, 0.4809, 0.8872], ["O", 0.7954, 0.6565, 0.6792], ["Sr", 0.5829, 0.0294, 0.5821], ["Sr", 0.0042, 0.7546, 0.7462], ["O", 0.3649, 0.088, 0.7965], ["Sr", 0.1797, 0.7114, 0.5831], ["O", 0.8892, 0.8916, 0.7368]]}, "definitions": "The barrier for holes is the channel's valence edge less the insulator's, and that for electrons is the insulator's conduction edge less the channel's. By our own rule, the glass's valence edge passes over one filled level for every 20 anions, which in oxides usually puts it 0.2 to 0.7 eV under the highest, and with nitrogen can put it further. Its conduction edge passes over up to as many empty levels that are spread over fewer than ten atoms.", "notes_on_the_results": {"known_limit": "Against 12 measured cases on GaN and SiC, ten of this method's conduction edges were within about 0.8 eV, as often high as low. MgO's was about 3 eV too low, and that of an oxide of Al and Ti 1.5 eV too high. So a change in the barrier for electrons between insulators was no better than predicting none. ", "why_null": "Most of this design's stacks have no gap, so charge can cross their interfaces and pin the line-up. The mean barriers are left null, as are those of each stack with no gap."}, "run_times": ["r²SCAN and HSE06 on the channel's crystal (4 atoms): 11 s on 16 vCPUs (Intel Xeon).", "melt, quench and vibrations of the glass with PET-MAD, 6 runs (100 atoms): 1,934 to 2,288 s each on 4 vCPUs (AMD EPYC).", "r²SCAN relaxation of the glass in the DFT code, 5 runs (100 atoms): 324 to 1,024 s each on 16 vCPUs (Intel Xeon).", "levels of the glass in the DFT code, once with HSE06 and twice with dielectric-dependent PBE0, 5 runs (100 atoms): 386 to 918 s each on 16 vCPUs (AMD EPYC, Intel Xeon).", "r²SCAN relaxation of the glass in the DFT code, with no result: 416 s on 16 vCPUs (Intel Xeon).", "melt and quench of the insulator on the channel with PET-MAD, 10 runs (282 atoms): 1,348 to 2,188 s each on 16 vCPUs (AMD EPYC).", "r²SCAN relaxation of the stack in the DFT code, 10 runs (372 atoms): 575 to 3,133 s each on 16 vCPUs (Intel Xeon)."]}